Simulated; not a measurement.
{"material": "amorphous Sn₈Se₈₁S₁₁", "family": "infrared chalcogenide glasses", "design": {"base": "Se", "second": "Sn", "second_percent": 8, "third": "S", "third_percent": 11, "fourth": null, "fourth_percent": 0}, "nominal_atomic_percent": {"S": 11.0, "Se": 81.0, "Sn": 8.0}, "method": "One cell of this glass, which learned potentials quenched from the melt and DFT then relaxed. One cell's values scatter about the glass's. The melts were cooled under a load, which was chosen to bring six trial glasses near their measured densities. So fast a quench leaves more disorder than a real glass has, and the composition may really crystallise or unmix. VASP then calculated the cells in r²SCAN+rVV10 at one k-point, without spin. A cell counts as relaxed if no force is over 0.15 eV/Å. A learned potential proposes how the ions follow a strain or a field, and directions in which it slides are pinned. That can leave one cell's modulus a fifth too high. The moduli are Voigt's averages, an upper bound. Neighbours are counted within 0.4 Å of the sum of their covalent radii but not across four-membered rings, and their means are over the atoms. The mean bond length averages each kind of bond's median. The formation energy is from the elements' crystals and molecules, whose runs had their own cutoff and k-meshes, with no correction. The electrons' responses are plain r²SCAN's. The spectrum is of independent electrons on a finer mesh, with the empty bands raised by HSE06's shift. Tauc's line is fitted where α is 100,000 to 400,000 per cm. The index is at 1550 nm, from that spectrum alone. The index leaves out the defects' absorption, below the Tauc gap or under 0.25 eV in r²SCAN. A nearly gapless cell's index can be a fifth from the others'.", "check_against_measurements": {"summary": "Against measurements on chalcogenide films and glasses, this method's mean error, and its root-mean-square error in a change, were: density 3% low and 4% (32 cases, and 1 with no value); Young's modulus 14% low and 20% (32 cases); index 7% high and 11% (18 cases); dielectric constant κ 4% high and 24% (8 cases, and 2 with no value); Tauc gap 22% low and 29% (27 cases). Over amorphous materials of all sorts, they were 1% high and 2% for 50 bond lengths, and 1% high and 13% for 53 coordination numbers. Between like materials the Tauc gap did no better than predicting no change. There were too few cases to judge dielectric constant κ. No formation energy or thermal conductivity was compared.", "properties": {"density": {"bar": "met", "least_change_taken_as_resolved": "10%"}, "Young's modulus": {"bar": "missed, with an error in a change of 20%, against a bar of 13% and 44% for predicting no change", "least_change_taken_as_resolved": "22%"}, "refractive index": {"bar": "missed, with an error in a change of 11%, against a bar of 3.5% and 22% for predicting no change", "least_change_taken_as_resolved": "13%"}, "mean bond length": {"bar": "missed, with an error in a change of 2.7% among films, against a bar of 2% and 22% for predicting no change", "least_change_taken_as_resolved": "4%"}, "mean coordination number": {"bar": "missed, with an error in a change of 13% (15% among films), against a bar of 10% and 69% for predicting no change", "least_change_taken_as_resolved": "17%"}}, "failed": {"Tauc gap, between like materials": "an error in a change of 29%, against a bar of 9% and 24% for predicting no change"}}, "atoms_in_the_cell": {"S": 11, "Se": 81, "Sn": 8}, "density_g_per_cm3": 4.078, "youngs_modulus_gpa": 10.941, "mean_coordination": 2.16, "mean_bond_length_angstrom": 2.392, "formation_energy_ev_per_atom": 0.014, "static_dielectric_constant": 7.654, "refractive_index": 2.539, "tauc_gap_ev": 1.521, "bulk_modulus_gpa": 9.642, "shear_modulus_gpa": 4.173, "electronic_dielectric_constant": 6.372, "hse06_gap_between_levels_at_gamma_ev": 1.808, "failures": [], "structure_from_the_learned_potential": {"cubic_cell_side_angstrom": 14.566, "positions_angstrom": {"S": [[12.186, 3.015, 14.274], [5.42, 10.118, 4.616], [12.925, 7.463, 11.488], [12.799, 1.609, 12.99], [9.809, 5.453, 5.644], [8.685, 7.437, 8.647], [7.019, 10.059, 12.386], [1.291, 3.735, 4.654], [11.537, 2.755, 9.7], [1.924, 13.331, 0.581], [11.421, 14.1, 9.512]], "Se": [[6.331, 4.502, 7.68], [9.064, 1.622, 6.66], [4.029, 0.233, 10.316], [3.734, 12.828, 3.793], [13.775, 6.403, 5.654], [10.684, 9.256, 6.167], [3.488, 5.897, 14.376], [9.402, 6.922, 12.477], [7.339, 5.53, 2.395], [9.569, 9.09, 9.811], [2.682, 11.834, 6.911], [0.486, 4.952, 9.312], [10.414, 4.645, 9.468], [5.323, 13.94, 8.555], [5.567, 2.574, 6.52], [12.425, 13.215, 0.605], [12.172, 7.62, 1.372], [12.797, 10.755, 12.891], [5.662, 13.984, 4.395], [1.45, 5.859, 4.952], [12.581, 10.255, 5.212], [3.699, 2.262, 2.132], [5.034, 9.175, 2.667], [11.2, 3.999, 4.699], [2.068, 11.311, 1.365], [8.439, 7.523, 1.953], [0.583, 12.103, 8.019], [8.029, 14.026, 10.448], [2.251, 3.568, 9.969], [5.215, 8.333, 8.452], [14.007, 0.139, 14.172], [3.495, 7.228, 11.011], [9.437, 11.891, 14.466], [9.958, 13.164, 5.434], [1.563, 2.968, 6.797], [2.357, 0.819, 6.53], [0.06, 0.857, 3.337], [7.113, 13.516, 2.616], [12.054, 12.091, 8.856], [3.777, 6.978, 7.151], [4.632, 13.468, 12.163], [2.008, 1.222, 12.809], [14.149, 13.269, 4.158], [5.728, 8.535, 13.311], [3.744, 9.737, 13.691], [7.378, 2.144, 5.101], [14.109, 11.777, 11.208], [1.666, 12.209, 12.071], [11.654, 6.036, 12.485], [10.554, 7.52, 3.056], [1.829, 9.568, 4.769], [9.019, 3.169, 12.768], [0.349, 8.995, 8.762], [8.756, 5.177, 13.901], [8.277, 10.924, 9.155], [13.925, 8.714, 13.046], [6.013, 6.024, 4.271], [1.553, 3.45, 12.242], [9.904, 10.533, 1.754], [12.558, 1.102, 6.557], [4.901, 4.274, 13.448], [10.602, 3.98, 2.484], [2.807, 10.192, 11.517], [11.26, 14.373, 2.265], [7.0, 3.068, 11.489], [13.601, 5.717, 1.774], [8.835, 2.399, 2.189], [7.18, 11.643, 13.926], [9.767, 0.876, 0.73], [13.95, 4.539, 14.386], [14.43, 10.378, 1.742], [7.548, 9.839, 5.097], [7.764, 1.704, 9.766], [5.897, 0.182, 13.663], [10.203, 13.962, 11.345], [6.772, 7.008, 9.674], [13.136, 2.745, 8.159], [4.196, 7.044, 3.229], [0.947, 8.614, 2.799], [1.971, 6.47, 12.669], [4.476, 11.757, 8.395]], "Sn": [[1.947, 7.009, 8.958], [4.094, 1.928, 14.205], [2.397, 0.124, 2.606], [8.902, 4.061, 7.468], [14.437, 8.811, 6.247], [8.655, 11.749, 3.713], [10.044, 11.471, 7.336], [0.061, 14.141, 6.546]]}}, "structure_relaxed_by_dft": {"cubic_cell_side_angstrom": 14.636, "positions_angstrom": {"S": [[12.165, 2.978, 14.382], [5.454, 10.218, 4.641], [12.964, 7.537, 11.648], [12.762, 1.569, 13.083], [9.977, 5.459, 5.67], [8.76, 7.482, 8.719], [7.027, 10.075, 12.611], [1.397, 3.779, 4.682], [11.606, 2.744, 9.764], [1.948, 13.317, 0.502], [11.443, 14.175, 9.475]], "Se": [[6.507, 4.527, 7.627], [9.205, 1.588, 6.741], [4.115, 0.185, 10.28], [3.746, 12.865, 3.789], [13.881, 6.373, 5.818], [10.719, 9.247, 6.273], [3.424, 5.926, 14.35], [9.369, 6.935, 12.582], [7.333, 5.497, 2.609], [9.594, 9.154, 9.914], [2.629, 11.873, 6.897], [0.665, 5.003, 9.235], [10.568, 4.671, 9.482], [5.389, 13.942, 8.497], [5.724, 2.593, 6.471], [12.408, 13.295, 0.693], [12.135, 7.627, 1.322], [12.925, 10.906, 13.042], [5.674, 14.074, 4.389], [1.501, 5.898, 5.02], [12.631, 10.242, 5.299], [3.686, 2.229, 2.001], [5.114, 9.369, 2.651], [11.258, 3.992, 4.609], [1.961, 11.322, 1.384], [8.497, 7.463, 2.075], [0.563, 12.185, 8.059], [8.094, 14.187, 10.653], [2.382, 3.632, 10.047], [5.36, 8.407, 8.526], [13.963, 0.11, 14.263], [3.568, 7.333, 11.084], [9.342, 12.026, 0.034], [9.96, 13.164, 5.493], [1.725, 2.963, 6.808], [2.427, 0.77, 6.528], [0.186, 0.86, 3.333], [7.142, 13.483, 2.642], [12.073, 12.13, 8.888], [3.917, 7.085, 7.201], [4.753, 13.549, 12.153], [2.017, 1.14, 12.718], [14.166, 13.391, 4.174], [5.66, 8.581, 13.493], [3.651, 9.777, 13.78], [7.56, 2.103, 5.12], [14.208, 11.821, 11.289], [1.724, 12.367, 12.016], [11.654, 6.104, 12.61], [10.639, 7.526, 3.114], [1.815, 9.47, 4.825], [9.004, 3.205, 12.781], [0.424, 9.052, 8.835], [8.734, 5.186, 13.993], [8.283, 10.959, 9.22], [13.926, 8.79, 13.224], [5.843, 6.149, 4.289], [1.441, 3.367, 12.237], [9.97, 10.604, 1.818], [12.741, 1.141, 6.64], [4.847, 4.289, 13.417], [10.538, 4.101, 2.424], [2.874, 10.324, 11.549], [11.24, 14.538, 2.296], [7.009, 3.174, 11.467], [13.651, 5.794, 1.667], [8.819, 2.463, 2.129], [7.106, 11.672, 14.14], [9.709, 0.87, 0.721], [13.887, 4.53, 14.369], [14.377, 10.474, 1.942], [7.575, 9.821, 5.146], [7.806, 1.736, 9.805], [5.97, 0.271, 13.648], [10.325, 14.123, 11.372], [6.857, 7.008, 9.733], [13.309, 2.703, 8.335], [4.173, 7.229, 3.067], [0.861, 8.644, 2.809], [1.948, 6.458, 12.618], [4.451, 11.797, 8.355]], "Sn": [[2.08, 7.105, 9.009], [4.064, 1.927, 14.129], [2.463, 0.046, 2.498], [9.072, 4.041, 7.474], [14.492, 8.807, 6.338], [8.668, 11.737, 3.779], [10.062, 11.477, 7.401], [0.121, 14.213, 6.549]]}}, "run_times": ["melt and quench on a learned NEP in LAMMPS, and an anneal on PET-MAD-S 1.6, 6 runs (100 atoms): 973 to 1,183 s each on 4 vCPUs (AMD EPYC).", "r²SCAN+rVV10 relaxation in VASP, 6 runs (100 atoms): 685 to 1,681 s each on 16 vCPUs (AMD EPYC).", "r²SCAN response to a field in VASP, 3 runs (100 atoms): 3,205 to 6,266 s each on 16 vCPUs (AMD EPYC).", "r²SCAN+rVV10 force constants in VASP, 3 runs (100 atoms): 726 to 1,094 s each on 16 vCPUs (AMD EPYC).", "r²SCAN+rVV10 elastic constants in VASP, 6 runs (100 atoms): 1,009 to 1,788 s each on 16 vCPUs (AMD EPYC).", "HSE06 levels in VASP, 4 runs (100 atoms): 228 to 459 s each on 16 vCPUs (AMD EPYC).", "r²SCAN optical spectrum in VASP, 4 runs (100 atoms): 558 to 880 s each on 16 vCPUs (AMD EPYC).", "r²SCAN response to a field in VASP, with no result: 137 s on 16 vCPUs (AMD EPYC)."]}